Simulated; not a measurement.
{"formula": "Ag3SbS4", "space_group": "I-42m", "property": "Raman spectrum", "method": {"name": "harmonic modes at Γ, from force constants, Born charges and Raman tensors by perturbation theory in r²SCAN, with Placzek's formula for a powder's areas at 532 nm and 300 K, off resonance", "program": "The DFT code, with our own scripts for the modes, their symmetries and their areas", "known_error": "In our tests on 40 insulators, half of 110 measured Raman lines were met within 1.4%, and nine in ten within 7%."}, "notes": ["Strongest means of largest area. Widths aren't calculated, and a narrow line may stand taller.", "Only a few kinds of bond are examined in naming a mode's motion, so it may also stretch others.", "The values leave out spin–orbit coupling.", "The remaining notes are on the crystal's structure and ground state.", "r²SCAN puts Cu's and Ag's filled d levels too high, so such a compound's gap is typically 0.6 to 1.1 eV too narrow, and can close."], "caution": "Some of these results are doubtful; see the notes after them.", "values": {"lines_allowed_by_symmetry": 14, "strongest_line_cm-1": null, "strongest_line_percent_of_area": null, "strongest_line_efficiency_1e-9_per_cm_per_sr": null, "total_efficiency_1e-9_per_cm_per_sr": null, "lines": [{"frequency_cm-1": 16, "symmetry": "E", "area_percent_of_strongest": null, "kinetic_energy_and_motion": "Ag 86%"}, {"frequency_cm-1": 41, "symmetry": "B1", "area_percent_of_strongest": null, "kinetic_energy_and_motion": "Ag 91%"}, {"frequency_cm-1": 55, "symmetry": "B2", "area_percent_of_strongest": null, "kinetic_energy_and_motion": "Ag 78%, Sb 17%"}, {"frequency_cm-1": 57, "symmetry": "E", "area_percent_of_strongest": null, "kinetic_energy_and_motion": "Ag 75%, Sb 19%"}, {"frequency_cm-1": 106, "symmetry": "E", "area_percent_of_strongest": null, "kinetic_energy_and_motion": "Ag 60%, Sb 28%"}, {"frequency_cm-1": 116, "symmetry": "B2", "area_percent_of_strongest": null, "kinetic_energy_and_motion": "Ag 58%, Sb 30%"}, {"frequency_cm-1": 197, "symmetry": "B2", "area_percent_of_strongest": null, "kinetic_energy_and_motion": "S 85%; stretches Ag–S"}, {"frequency_cm-1": 201, "symmetry": "E", "area_percent_of_strongest": null, "kinetic_energy_and_motion": "S 81%; stretches Ag–S"}, {"frequency_cm-1": 211, "symmetry": "E", "area_percent_of_strongest": null, "kinetic_energy_and_motion": "S 87%; stretches Ag–S"}, {"frequency_cm-1": 232, "symmetry": "A1", "area_percent_of_strongest": null, "kinetic_energy_and_motion": "S 100%; stretches Ag–S"}, {"frequency_cm-1": 254, "symmetry": "B1", "area_percent_of_strongest": null, "kinetic_energy_and_motion": "S 91%; stretches Ag–S"}, {"frequency_cm-1": 323, "symmetry": "A1", "area_percent_of_strongest": null, "kinetic_energy_and_motion": "S 100%; stretches Sb–S"}, {"frequency_cm-1": 334, "symmetry": "E", "area_percent_of_strongest": null, "kinetic_energy_and_motion": "S 78%, Sb 22%; stretches Sb–S"}, {"frequency_cm-1": 338, "symmetry": "B2", "area_percent_of_strongest": null, "kinetic_energy_and_motion": "S 77%, Sb 23%; stretches Sb–S"}], "optical_modes_by_where_symmetry_allows_them": {"Raman": "2A1 + 2B1", "Raman and infrared": "4B2 + 6E", "neither Raman nor infrared": "A2"}, "mean_electronic_permittivity": 8.63}, "structure": {"cell": {"a": 5.813, "c": 11.484}, "sites": [["Ag", "2a", 0, 0, 0], ["Ag", "4d", 0, 0.5, 0.25], ["Sb", "2b", 0, 0, 0.5], ["S", "8i", 0.2356, 0.2356, 0.3796]], "relaxed_in": "r²SCAN", "starting_structure": "a calculated one from the Open Quantum Materials Database"}, "ground_state": {"method": "r²SCAN", "program": "dft", "energy_above_hull_meV_per_atom": 14, "magnetic_order": "none"}, "notes_on_the_results": {"notes": ["In r²SCAN the least direct gap is only 0.50 eV, under our limit of 0.7 eV, below which a response of third order depends strongly on the gap, and may not be converged. So the lines' areas are unsettled, and nothing that rests on them counts as a value.", "Its lines under 50 cm⁻¹ aren't counted among the strongest, in the shares or in the efficiencies. They lie close to the laser's own line, and their areas go nearly as the inverse square of an unsure frequency. As calculated, and in percent of the strongest line above 50 cm⁻¹, those areas are 5 at 16 and 3 at 41 cm⁻¹.", "By the unsettled areas, the line of largest area above 50 cm⁻¹, at 323 cm⁻¹ and of symmetry A1, has an efficiency of 144610 × 10⁻⁹ per cm and steradian, and 72% of the area of all the transverse lines above 50 cm⁻¹. Together, they have 202166 × 10⁻⁹ per cm and steradian.", "In the vibration at 323 cm⁻¹, with the largest move of an atom taken as 0.1 Å, the first-order changes of length include +0.10 Å for Sb–S (2.38 Å long) and −0.04 to −0.03 Å for Ag–S (2.54 to 2.58 Å long).", "With a least direct gap of only 0.50 eV in r²SCAN, the Raman strengths are rough, and in our test a gap of 1.2 eV gave ZnO the wrong strongest line. They grow fast as a gap narrows, so any error in the gap shows in them, and a laser of 2.33 eV that is near the real gap, or above it, gives other strengths, by resonance.", "The lowest frequency is too near zero to tell whether the crystal would distort, since for such a vibration a real one under 20 cm⁻¹ can't be told from an imaginary one.", "Polar modes are given at their transverse frequencies, with only the Raman area that is scattered within about 15 cm⁻¹ of those. Their longitudinal and oblique waves scatter at other frequencies, up to 355 cm⁻¹, and are left out of the lines, the total and the shares.", "A separate calculation of its harmonic spectrum, by frozen waves, found no imaginary mode at its own wavevectors."]}, "run_times": {"this_property": ["r²SCAN DFPT Γ-point phonons, permittivity and Born charges with their ground state (8 atoms, 200 k-points, further k-points of its own for the field's response): 49 s on 16 vCPUs (AMD EPYC).", "r²SCAN DFPT Raman tensors and χ⁽²⁾ with their ground state (8 atoms, 4×4×4 k-mesh, 9×9×9 k-mesh for the density and further k-points of its own for the field's response): 13 min on 16 vCPUs (AMD EPYC).", "Together these used 3.6 vCPU-hours."]}}